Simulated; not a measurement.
{"formula": "Ti2VPt", "space_group": "P4_2/mmc", "property": "relaxed structure and formation energy", "method": {"name": "r²SCAN", "program": "dft", "known_error": "On magnetic metals in our tests, it missed measured formation enthalpies by 0.08 eV per atom and volumes by 2% on average. Its competing phases and elements may have used any of our builds. Put on one zero, their energies agreed within 0.13 meV per atom in nine of ten, but about one magnetic run in fifty ended in another state."}, "notes": ["A learned potential took the relaxation's first steps, and DFT finished it. No distortion of lower symmetry was looked for, except any that an order of spins or orbitals brings, so the crystal may be unstable against one.", "The values with spin–orbit coupling rest on a further run, with no atom moved and the spins started along c. All the others leave it out.", "The hull is built from a list of measured and predicted phases of these elements, in the same method. Most of those were relaxed by a learned potential and then loosely by DFT, which in a few left the potential's cell as it was.", "In our tests the cohesive energies of 22 transition metals missed by 0.4 eV per atom on average, and a compound carries its elements' errors in proportion.", "The states at the Fermi level are averaged over about 0.1 eV.", "The formation energy is relative to ω-Ti (lower in r²SCAN than its usual form), bcc V and fcc Pt."], "caution": "Some of these results are doubtful; see the notes after them.", "values": {"formation_energy_eV_per_atom": -0.628, "energy_above_hull_meV_per_atom": 11, "cohesive_energy_eV_per_atom": 5.56, "band_gap_eV": 0.0, "states_at_fermi_level_per_eV_per_atom": 0.93, "unenhanced_sommerfeld_coefficient_mJ_per_K2_per_mol_of_atoms": 2.19, "density_g_per_cm3": 9.4, "volume_Å3_per_atom": 15.1, "magnetic_order": "antiferromagnetic", "kind_of_order_is_decided_in_this_method": false, "net_moment_μB_per_formula_unit": 0.0, "formation_energy_with_spin_orbit_eV_per_atom": -0.637, "band_gap_with_spin_orbit_eV": 0.0, "states_at_fermi_level_with_spin_orbit_per_eV_per_atom": 0.93, "dimensions_of_bonding": 3, "is_polar": false, "nearest_neighbours_Å": {"Ti–Ti": 2.44, "V–V": 2.46, "Ti–Pt": 2.74}, "neighbours": {"Ti": "6 Ti (1 at 2.44, 1 at 2.52 and 4 at 3.03 Å), 4 Pt (2 at 2.74 and 2 at 2.78 Å) and 4 V at 3.02 Å", "V": "2 V at 2.46 Å (180° apart), 4 Pt at 2.77 Å and 8 Ti at 3.02 Å", "Pt": "8 Ti (4 at 2.74 and 4 at 2.78 Å) and 4 V at 2.77 Å [icosahedron]"}, "lowest_mixture_of_other_formulas": [{"formula": "Ti3V3Pt2", "space_group": "R32", "share_of_atoms": 0.667, "formation_energy_eV_per_atom": -0.61, "structure_is_from": "OQMD"}, {"formula": "Ti3Pt", "space_group": "Pm-3n", "share_of_atoms": 0.333, "formation_energy_eV_per_atom": -0.694, "structure_is_from": "the Materials Project"}], "energy_above_that_mixture_meV_per_atom": 10}, "structure": {"cell": {"a": 4.959, "c": 4.913}, "sites": [["Ti", "4j", 0.2538, 0, 0], ["V", "2f", 0.5, 0.5, 0.25], ["Pt", "2c", 0, 0.5, 0]], "relaxed_in": "r²SCAN", "before_relaxation": {"source": "a calculated one from the Open Quantum Materials Database", "space_group": "P4_2/mmc", "cell": {"a": 4.945, "c": 4.913}, "sites": [["Ti", "4j", 0.2536, 0, 0], ["V", "2f", 0.5, 0.5, 0.25], ["Pt", "2c", 0, 0.5, 0]]}}, "notes_on_the_results": {"notes": ["The crystal lies 11 meV per atom above another structure of this formula, one from OQMD in space group Ama2. That structure has a formation energy of −0.639 eV per atom and 15.2 Å³ per atom, and is listed with 8 atoms in its primitive cell. On its own mesh of k-points, that structure's gap is zero in r²SCAN.", "The magnetic order is undecided, since the lowest states are too close to rank with confidence. DFT often gives a metal weak moments that the real one lacks, so this one's may not be real."]}, "run_times": {"relaxation_and_ground_state": ["The learned potential PET-OMat, first guess at the structure, which DFT may not use (8 atoms): 7 s on 4 vCPUs (Intel Xeon).", "r²SCAN single point, 14 runs: from 6 s (8 atoms, 256 k-points, light settings) to 56 s (8 atoms, 686 k-points, spin-polarised) on 4 vCPUs (AMD EPYC), summing to 4.8 min.", "r²SCAN single point, 2 runs (spin-polarised, light settings): 16 s (16 atoms, 5×5×5 k-mesh) and 17 s (8 atoms, 250 k-points) on 16 vCPUs (AMD EPYC).", "r²SCAN relaxation, 2 runs (8 atoms, 320 k-points, 5 steps): 16 to 18 s each on 4 vCPUs (AMD EPYC).", "r²SCAN relaxation, 2 runs (8 atoms, 686 k-points): 8 s (4 steps) and 28 s (spin-polarised, 5 steps) on 16 vCPUs (AMD EPYC).", "r²SCAN single point with band energies (8 atoms, 686 k-points, bands at 186 k-points, spin-polarised): 24 s on 16 vCPUs (AMD EPYC).", "r²SCAN single point with density of states (8 atoms, 192 k-points, 1,536-point k-mesh for the density of states, spin-polarised): 17 s on 16 vCPUs (AMD EPYC).", "r²SCAN+SOC single point with density of states (8 atoms, 192 k-points, 1,536-point k-mesh for the density of states): 42 s on 16 vCPUs (AMD EPYC).", "Together these used 63 vCPU-minutes."]}}